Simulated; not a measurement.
{"formula": "YCu3Ti4O12", "space_group": "Im-3", "property": "magnetic ground state among collinear orders", "method": {"name": "r²SCAN+U (U = 3 eV on Cu and 1.4 eV on Ti)", "program": "dft", "known_error": "It can choose the wrong order, or give one to a crystal that really has none, and on three antiferromagnets of divalent Cu in our tests, r²SCAN with a U made the strongest coupling 1.3 to 1.9 times the measured one. Its competing phases and elements may have used any of our builds. Put on one zero, their energies agreed within 0.13 meV per atom in nine of ten, but about one magnetic run in fifty ended in another state."}, "notes": ["The moments are spins alone, and a site's is that within a sphere whose radius is about 0.4 of its atom's shortest bond."], "caution": "Some of these results are doubtful; see the notes after them.", "structure": {"cell": {"a": 7.418}, "sites": [["Y", "2a", 0, 0, 0], ["Cu", "6b", 0, 0.5, 0.5], ["Ti", "8c", 0.25, 0.25, 0.25], ["O", "24g", 0, 0.1773, 0.2955]], "relaxed_in": "r²SCAN+U (U = 3 eV on Cu and 1.4 eV on Ti)", "starting_structure": "a calculated one from the Materials Project"}, "values": {"magnetic_order": "ferromagnetic", "kind_of_order_is_decided_in_this_method": false, "net_moment_μB_per_formula_unit": 2.0, "magnetisation_T": 0.11, "site_moments_μB": {"Cu": 0.5, "O": 0.05}, "spin_polarisation_at_fermi_level_percent": -100, "whole_band_gap_of_the_insulating_spin_eV": 2.09, "list_of_orders": [{"order": "parallel spins", "energy_meV_per_magnetic_atom": 0}, {"order": "spins opposed in 2/3 of the Cu–Cu pairs at 3.71 Å and 2/3 at 5.25 Å", "energy_meV_per_magnetic_atom": 1.7}, {"order": "spins opposed in 1/6 of the Cu–Cu pairs at 3.71 Å and 1/3 at 5.25 Å", "energy_meV_per_magnetic_atom": 13.6}, {"order": "spins opposed in all of the Cu–Cu pairs at 3.71 Å and none at 5.25 Å", "energy_meV_per_magnetic_atom": 17.4}]}, "ground_state": {"method": "r²SCAN+U", "program": "dft", "energy_above_hull_meV_per_atom": 35}, "notes_on_the_results": {"notes": ["By their coarse meshes of k-points, the list's energies can be several meV off.", "The polarisation is averaged over about 0.1 eV, and is negative since it favours the minority spin.", "The magnetic order is undecided, since the lowest states are too close to rank with confidence. One of them has a net moment of 0.7 μB per formula unit, and the values are for another.", "This is the lowest state found from ten collinear starts. The list's distances and energies, per Cu, are from rougher runs with fewer k-points, on the structure relaxed from parallel spins. With the full k-points, and relaxed only where that promised a gain, the best other state lies 1.6 meV per Cu higher. The list leaves out further states, from +18.3 up.", "The electrons with a U may settle in several states, and this is the lowest that a search found in this cell.", "The ground state's Fermi level lies about 0.3 eV above a gap of about 1.2 eV, with 1 electron between them for every 20 atoms. It is a half-metal, with its gap in the majority spin.", "The crystal comes out as a metal with its U, which suits insulators: a U favours moments, and an order of charges or orbitals that would open a gap can be missed."]}}